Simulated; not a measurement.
{"formula": "NbO2Br", "space_group": "Pnma", "property": "effective masses", "method": {"name": "r²SCAN+rVV10 without spin–orbit coupling or phonons, as the bare bands' conductivity masses, averaged over each edge's carriers at 300 K", "program": "The DFT code and BoltzTraP2 26.3.1", "known_error": "In our tests against HSE06 with spin–orbit coupling, r²SCAN's mean masses were 8% off for the electrons of 12 semiconductors and 13% off for the holes of nine, which were mostly too light."}, "notes": ["The layers lie in the bc plane.", "A carrier's mass is the harmonic mean over directions.", "The distance to the next band is the least at one k-point, among the states within 0.1 eV of the edge.", "Coordinates of k are in the reciprocal axes of the conventional cell.", "The remaining notes are on the crystal's structure and ground state.", "The gap in r²SCAN+rVV10 is typically 20 to 30% too narrow, by our tests."], "values": {"electron_mass_mₑ": 0.74, "electron_masses_by_direction_mₑ": {"along c": 0.42, "along b": 0.66, "along a": 8.9}, "electron_mass_within_layers_mₑ": 0.51, "electron_density_of_states_mass_mₑ": 1.1, "effective_density_of_conduction_states_at_300_K_per_cm3": 2.8e+19, "conduction_bottom_at": "Γ", "distance_to_the_next_conduction_band_eV": 0.0, "hole_mass_mₑ": 2.1, "hole_masses_by_direction_mₑ": {"along c": 1.0, "along a": 3.5, "along b": 5.4}, "hole_mass_within_layers_mₑ": 1.7, "hole_density_of_states_mass_mₑ": 3.5, "effective_density_of_valence_states_at_300_K_per_cm3": 1.7e+20, "valence_top_at": "near k = (0, 0.33, 0)", "distance_to_the_next_valence_band_eV": 0.0}, "structure": {"cell": {"a": 19.38, "b": 3.678, "c": 3.883}, "sites": [["Nb", "4c", 0.0734, 0.25, 0.0374], ["O", "4c", 0.0814, 0.25, 0.4982], ["O", "4c", 0.4663, 0.25, 0.4846], ["Br", "4c", 0.3205, 0.25, 0.4943]], "relaxed_in": "r²SCAN+rVV10", "starting_structure": "a calculated one, made by putting other elements into a structure from the Materials Project or the Crystallography Open Database and relaxing it with the learned potential PET-OMat"}, "ground_state": {"method": "r²SCAN+rVV10", "program": "dft", "energy_above_hull_meV_per_atom": 0, "magnetic_order": "none"}, "run_times": {"this_property": ["r²SCAN+rVV10 single point with band energies, 6 runs (16 atoms, 30 k-points): from 10 s (bands at 55 k-points) to 37 s (bands at 320 k-points) on 16 vCPUs (Intel Xeon), summing to 1.9 min.", "r²SCAN+rVV10 single point with band energies (16 atoms, 30 k-points, bands at 1 k-point): 7 s on 4 vCPUs (Intel Xeon).", "BoltzTraP2, band interpolation and Boltzmann transport (16 atoms, 8 bands, 404 irreducible k-points): 18 s on 4 vCPUs (AMD EPYC).", "Together these used 33 vCPU-minutes."]}}